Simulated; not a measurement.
{"material": "TiN on ZnTe(001)", "family": "semiconductors under one contact", "design": {"semiconductor": "ZnTe", "face": "(001)", "contact": "TiN"}, "name": "TiN on ZnTe(001)", "semiconductor": "ZnTe", "semiconductor_face": "(001)", "contact": "TiN", "contact_structure": "rock salt", "contact_space_group": "Fm-3m", "spin": "none, so any magnetic order is left out", "terminating_element": null, "segregated_element": null, "method": "Periodic cells of alternating semiconductor and contact, each with two interfaces and its own orientation of the contact, which takes the strain. The learned potential PET-MAD chose each cell's endings and arrangement. Our DFT code then relaxed all but the semiconductor's middle in r²SCAN (PAW, 480 eV). A barrier joins r²SCAN's Fermi level to the bulk's HSE06 band edges through the electrostatic potential in that middle, with spin–orbit coupling in the valence edge. It and the interface energy are means of the cell's two interfaces. The interface energy is against the bulk semiconductor and the strained contact, whose strain energy is the learned potential's, at the chemical potentials given, which are in the middle of any range that is left free, and against the pure element for any added atoms. That with no reservoir has each cell at the potentials that favour it least, of those that the two crystals allow. A relaxation has settled once its forces are under 0.12 eV/Å and the next step promises under 0.03 eV, or once they are under 0.35 eV/Å and two steps have gained under 0.03 eV.", "check_against_measurements": {"summary": "The calculated electron barriers were compared with 84 published values, for cleanly laid metals and a few silicides on 16 semiconductors, and their difference between two semiconductors under one contact was 0.42 eV off (root mean square), or 0.38 eV without two partly finished cases. Diamond, SiC, GaN and ZnO were then set aside, as their barriers had been 0.6 to 1.2 eV off in separate checks of changing the contact, and on the other eleven it was 0.30 eV off, against 0.58 eV for predicting none, with barriers that were 0.16 eV too low on average, and nearly 0.4 eV on ZnS, ZnTe and CdTe. The difference between two contacts on one III–V crystal was worse than predicting none, and so was that between two nitrides or other such compounds on Si or Ge. On Ge, counting a later comparison, six of the seven contacts that were calculated under 0.35 eV measure 0.49 to 0.60. The ordered alloys, InAs, GaSb, AlSb, AlP, BP, BAs, BeTe, CdSe, the polar faces of CdS, compound contacts on any of these but Si and Ge, hole barriers, interface energies and the effect of changing the face are unchecked.", "properties": {"electron barrier": {"bar": "missed, with an error in a change of 0.42 eV, against a bar of 0.40 and 1.50 for predicting no change, once two partly finished cases are counted", "least_change_taken_as_resolved": "0.45 eV"}}, "failed": {"a barrier's change between two contacts on one III–V crystal": "an error in a change of 0.22 eV, against a bar of 0.40 and 0.17 for predicting no change", "a barrier's change between two nitrides or other such compounds on Si or Ge": "an error in a change of 0.36 eV, against a bar of 0.40 and 0.26 for predicting no change"}}, "notes": ["every interface is clean and at 0 K; the search lets the outer 3 to 4 Å of each crystal mix, which for a reactive metal can take up most or all of the contact, as that may be only 11 Å thick", "the search is short and can miss the lowest arrangement, and the barriers have no image lowering or band bending", "the k-mesh is shifted to leave out the zone's centre, so states at a band's very edge aren't sampled; a negative barrier means that the Fermi level lies in the band, and its size is rough", "VASP supplied the band edges' small steps from the k-mesh to the true extrema, and the spin–orbit shift"], "caution": "Some of these results are doubtful; see the notes after them.", "electron_barrier_eV": 1.4, "hole_barrier_eV": 0.56, "hse06_band_gap_eV": 1.96, "interface_energy_J_per_m2": 1.5, "interface_energy_with_no_reservoir_J_per_m2": 1.84, "values_are": "means over the cells", "cells_without_a_result": 0, "barrier_standard_error_eV": 0.24, "barrier_standard_error_is": "from the difference between a cell's two interfaces", "chemical_potentials_against_the_elements_eV": {"Zn": -0.57, "Te": -0.57, "Ti": -1.95, "N": -1.95}, "cells": [{"contact_face": "(100)", "contact_strains_percent": [2.2, 2.2], "area_angstrom2": 37.4, "formula": "N28Te14Ti28Zn13", "electron_barrier_eV": 1.38, "hole_barrier_eV": 0.58, "interface_energy_J_per_m2": 1.48, "rough_electron_barriers_at_the_semiconductors_upper_and_lower_faces_from_the_field_in_its_middle_eV": [1.85, 0.9], "k_mesh": [4, 4, 1], "largest_force_eV_per_angstrom": 0.065, "relaxation_settled": true, "thickest_mixed_layer_angstrom": 0.0, "contact_atoms": 56, "contact_atoms_over_3.6_angstrom_from_the_semiconductors": 45, "structure_from_the_learned_potential": {"lattice_angstrom": [[4.324, 4.324, 0.0], [-4.324, 4.324, 0.0], [-2.127, -2.134, 36.813]], "species": ["N", "N", "N", "N", "Ti", "Ti", "Ti", "Ti", "Ti", "Ti", "Ti", "Ti", "N", "N", "N", "N", "Zn", "Te", "Te", "Zn", "Zn", "Te", "Te", "Zn", "Zn", "Te", "Te", "Zn", "Zn", "Te", "Te", "Zn", "Zn", "Te", "Te", "Zn", "Zn", "Te", "Te", "Zn", "Zn", "Te", "Te", "Ti", "Ti", "N", "N", "N", "N", "Ti", "Ti", "Ti", "Ti", "Ti", "Ti", "N", "N", "N", "N", "N", "N", "N", "N", "Ti", "Ti", "Ti", "Ti", "N", "N", "N", "N", "Ti", "Ti", "Ti", "Ti", "N", "N", "N", "N", "Ti", "Ti", "Ti", "Ti"], "cartesian_positions_angstrom": [[-0.004, 6.479, -15.081], [0.0, 2.155, -15.081], [2.16, 4.316, -15.064], [-2.164, 4.32, -15.064], [2.157, 6.482, -15.114], [-0.004, 4.319, -15.088], [-0.003, 8.641, -15.088], [-2.164, 6.481, -15.068], [-0.045, 2.156, -13.119], [0.042, 6.478, -13.119], [-2.163, 4.273, -13.034], [2.159, 4.364, -13.035], [2.16, 6.481, -12.998], [-0.0, 4.32, -12.989], [4.323, 4.32, -12.99], [2.159, 2.158, -12.917], [2.162, 2.167, -10.873], [2.162, 4.529, -9.959], [-2.158, 4.131, -9.959], [-4.322, 4.325, -8.409], [0.003, 4.326, -8.405], [0.011, 2.162, -6.893], [-0.01, 6.489, -6.893], [2.162, 6.486, -5.35], [2.162, 2.162, -5.35], [-2.162, 4.324, -3.822], [2.162, 4.324, -3.822], [4.324, 4.324, -2.293], [0.0, 4.324, -2.293], [0.0, 2.162, -0.764], [0.0, 6.486, -0.764], [2.162, 6.486, 0.764], [2.162, 2.162, 0.764], [-2.162, 4.324, 2.293], [2.162, 4.324, 2.293], [4.324, 4.324, 3.822], [0.0, 4.324, 3.822], [0.0, 2.162, 5.35], [0.0, 6.486, 5.35], [2.155, 6.476, 6.917], [2.155, 2.153, 6.917], [-2.118, 4.316, 8.395], [2.206, 4.316, 8.395], [2.188, 4.342, 11.17], [-2.134, 4.343, 11.17], [-2.133, 2.181, 11.22], [2.191, 2.181, 11.22], [0.028, 4.345, 11.246], [0.028, 0.021, 11.247], [0.028, 2.18, 11.305], [0.028, 6.505, 11.306], [2.186, 2.181, 13.309], [-2.134, 2.181, 13.309], [0.027, 0.021, 13.313], [0.027, 4.341, 13.312], [-2.133, 4.343, 13.28], [2.19, 4.343, 13.28], [0.028, 2.18, 13.287], [0.028, 6.504, 13.287], [-2.133, 2.182, 15.421], [0.029, 0.02, 15.426], [0.029, 4.344, 15.423], [2.191, 2.181, 15.421], [0.028, 2.183, 15.388], [-2.134, 4.344, 15.4], [2.19, 4.344, 15.4], [0.028, 6.507, 15.388], [2.193, 4.344, 17.52], [0.03, 6.507, 17.517], [0.03, 2.182, 17.517], [-2.132, 4.344, 17.52], [0.029, 0.022, 17.517], [-2.133, 2.184, 17.513], [2.191, 2.184, 17.513], [0.029, 4.346, 17.513], [2.193, 2.184, 19.606], [0.031, 4.345, 19.597], [0.031, 0.022, 19.623], [-2.131, 2.184, 19.606], [0.03, 6.508, 19.648], [2.193, 4.347, 19.646], [-2.133, 4.347, 19.646], [0.03, 2.185, 19.648]]}, "structure_relaxed_in_r2scan": {"lattice_angstrom": [[4.324, 4.324, 0.0], [-4.324, 4.324, 0.0], [-2.132, -2.138, 36.746]], "species": ["N", "N", "N", "N", "Ti", "Ti", "Ti", "Ti", "Ti", "Ti", "Ti", "Ti", "N", "N", "N", "N", "Zn", "Te", "Te", "Zn", "Zn", "Te", "Te", "Zn", "Zn", "Te", "Te", "Zn", "Zn", "Te", "Te", "Zn", "Zn", "Te", "Te", "Zn", "Zn", "Te", "Te", "Zn", "Zn", "Te", "Te", "Ti", "Ti", "N", "N", "N", "N", "Ti", "Ti", "Ti", "Ti", "Ti", "Ti", "N", "N", "N", "N", "N", "N", "N", "N", "Ti", "Ti", "Ti", "Ti", "N", "N", "N", "N", "Ti", "Ti", "Ti", "Ti", "N", "N", "N", "N", "Ti", "Ti", "Ti", "Ti"], "cartesian_positions_angstrom": [[-0.006, 6.482, -15.068], [0.002, 2.158, -15.068], [2.16, 4.318, -15.058], [-2.164, 4.323, -15.058], [2.159, 6.483, -15.115], [-0.002, 4.32, -15.092], [-0.002, 8.643, -15.092], [-2.163, 6.482, -15.068], [-0.048, 2.158, -13.117], [0.044, 6.482, -13.117], [-2.164, 4.257, -13.048], [2.16, 4.384, -13.049], [2.16, 6.482, -13.015], [-0.002, 4.32, -13.008], [4.322, 4.32, -13.008], [2.16, 2.158, -12.929], [2.16, 2.16, -10.905], [2.161, 4.503, -9.962], [-2.161, 4.142, -9.961], [-4.324, 4.324, -8.41], [-0.0, 4.324, -8.409], [0.007, 2.161, -6.889], [-0.008, 6.487, -6.888], [2.162, 6.486, -5.35], [2.162, 2.162, -5.35], [-2.162, 4.324, -3.822], [2.162, 4.324, -3.822], [4.324, 4.324, -2.293], [0.0, 4.324, -2.293], [0.0, 2.162, -0.764], [0.0, 6.486, -0.764], [2.162, 6.486, 0.764], [2.162, 2.162, 0.764], [-2.162, 4.324, 2.293], [2.162, 4.324, 2.293], [4.324, 4.324, 3.822], [0.0, 4.324, 3.822], [0.0, 2.162, 5.35], [0.0, 6.486, 5.35], [2.161, 6.489, 6.906], [2.161, 2.165, 6.906], [-2.139, 4.328, 8.396], [2.183, 4.328, 8.396], [2.186, 4.343, 11.147], [-2.135, 4.343, 11.147], [-2.136, 2.18, 11.248], [2.188, 2.18, 11.248], [0.025, 4.343, 11.275], [0.025, 0.02, 11.276], [0.025, 2.181, 11.31], [0.026, 6.505, 11.309], [2.188, 2.181, 13.317], [-2.136, 2.181, 13.317], [0.026, 0.02, 13.314], [0.026, 4.343, 13.314], [-2.135, 4.343, 13.275], [2.187, 4.343, 13.275], [0.026, 2.182, 13.269], [0.026, 6.504, 13.269], [-2.135, 2.182, 15.406], [0.027, 0.02, 15.409], [0.027, 4.344, 15.407], [2.189, 2.182, 15.406], [0.027, 2.184, 15.364], [-2.137, 4.344, 15.399], [2.19, 4.343, 15.399], [0.027, 6.503, 15.365], [2.19, 4.344, 17.484], [0.027, 6.506, 17.489], [0.027, 2.181, 17.489], [-2.136, 4.344, 17.484], [0.027, 0.02, 17.481], [-2.135, 2.182, 17.48], [2.189, 2.182, 17.48], [0.027, 4.344, 17.482], [2.189, 2.182, 19.559], [0.028, 4.344, 19.551], [0.027, 0.02, 19.573], [-2.135, 2.182, 19.559], [0.027, 6.509, 19.607], [2.192, 4.344, 19.591], [-2.137, 4.344, 19.591], [0.027, 2.179, 19.606]]}}, {"contact_face": "(100)", "contact_strains_percent": [2.2, 2.2], "area_angstrom2": 93.5, "formula": "N68Te45Ti70Zn40", "electron_barrier_eV": 1.42, "hole_barrier_eV": 0.53, "interface_energy_J_per_m2": 1.51, "k_mesh": [4, 4, 1], "largest_force_eV_per_angstrom": 0.1, "relaxation_settled": true, "thickest_mixed_layer_angstrom": 0.0, "contact_atoms": 138, "contact_atoms_over_3.6_angstrom_from_the_semiconductors": 104, "structure_from_the_learned_potential": {"lattice_angstrom": [[4.324, 8.647, 0.0], [-8.647, 4.324, 0.0], [-2.929, 4.828, 42.749]], "species": ["Ti", "N", "N", "N", "N", "N", "Ti", "N", "Ti", "N", "N", "N", "N", "Ti", "Ti", "Ti", "Ti", "Ti", "Ti", "Ti", "Ti", "Ti", "Ti", "Ti", "Ti", "N", "N", "Ti", "N", "N", "Ti", "N", "N", "N", "Ti", "N", "Ti", "Ti", "N", "Te", "Te", "Te", "Te", "Te", "Zn", "Zn", "Zn", "Zn", "Zn", "Te", "Te", "Te", "Te", "Te", "Zn", "Zn", "Zn", "Zn", "Zn", "Te", "Te", "Te", "Te", "Te", "Zn", "Zn", "Zn", "Zn", "Zn", "Te", "Te", "Te", "Te", "Te", "Zn", "Zn", "Zn", "Zn", "Zn", "Te", "Te", "Te", "Te", "Te", "Zn", "Zn", "Zn", "Zn", "Zn", "Te", "Te", "Te", "Te", "Te", "Zn", "Zn", "Zn", "Zn", "Zn", "Te", "Te", "Te", "Te", "Te", "Zn", "Zn", "Zn", "Zn", "Zn", "Te", "Te", "Te", "Te", "Te", "Zn", "Zn", "Zn", "Zn", "Zn", "Te", "Te", "Te", "Te", "Te", "N", "Ti", "N", "Ti", "N", "N", "N", "Ti", "Ti", "N", "N", "N", "N", "Ti", "Ti", "Ti", "Ti", "Ti", "Ti", "Ti", "Ti", "Ti", "Ti", "Ti", "Ti", "Ti", "N", "N", "N", "Ti", "N", "Ti", "N", "N", "N", "N", "N", "N", "Ti", "N", "N", "N", "N", "N", "N", "N", "N", "N", "N", "Ti", "Ti", "Ti", "Ti", "Ti", "Ti", "Ti", "Ti", "Ti", "Ti", "N", "N", "N", "N", "N", "N", "N", "N", "N", "N", "Ti", "Ti", "Ti", "Ti", "Ti", "Ti", "Ti", "Ti", "Ti", "Ti", "N", "N", "N", "N", "N", "N", "N", "N", "N", "N", "Ti", "Ti", "Ti", "Ti", "Ti", "Ti", "Ti", "Ti", "Ti", "Ti"], "cartesian_positions_angstrom": [[-0.022, 10.716, -18.038], [-2.183, 6.391, -17.933], [-1.753, 9.418, -17.917], [-2.613, 3.362, -17.91], [-5.643, 3.8, -17.902], [-4.346, 12.875, -17.896], [-3.52, 8.143, -17.954], [1.277, 8.984, -17.9], [-0.854, 4.639, -17.952], [-4.785, 9.861, -17.891], [-5.202, 6.83, -17.889], [0.834, 5.95, -17.891], [0.417, 2.92, -17.886], [-0.437, 7.713, -17.943], [2.553, 7.231, -17.94], [-3.932, 5.069, -17.939], [-6.928, 5.555, -17.934], [-3.027, 11.147, -17.927], [-1.342, 1.637, -17.92], [-6.511, 8.553, -17.888], [-2.184, 6.394, -15.957], [-1.856, 9.335, -15.912], [-2.51, 3.452, -15.902], [-5.717, 3.915, -15.885], [1.35, 8.865, -15.88], [-0.5, 7.697, -15.9], [-3.87, 5.087, -15.892], [-4.345, 12.872, -15.869], [-3.023, 11.171, -15.88], [-1.337, 1.606, -15.865], [-4.79, 9.881, -15.828], [-3.456, 8.14, -15.845], [2.548, 7.263, -15.839], [-0.91, 4.651, -15.84], [0.422, 2.896, -15.815], [-6.917, 5.515, -15.828], [0.789, 5.935, -15.804], [-5.158, 6.851, -15.8], [-6.504, 8.556, -15.768], [-0.026, 10.719, -14.114], [-4.426, 10.827, -13.073], [0.164, 6.503, -13.028], [0.091, 2.198, -13.032], [-4.486, 6.384, -13.019], [-2.158, 6.466, -11.783], [2.189, 6.422, -11.442], [-6.502, 6.568, -11.434], [-2.62, 10.767, -11.274], [-1.709, 2.21, -11.241], [-2.136, 8.559, -10.006], [-2.182, 4.415, -9.971], [-6.505, 4.324, -9.938], [2.176, 8.649, -9.93], [-6.474, 8.657, -9.835], [-0.004, 8.671, -8.43], [-4.332, 4.303, -8.426], [-0.023, 4.354, -8.396], [-4.278, 8.621, -8.403], [-8.645, 4.322, -8.374], [-0.002, 10.809, -6.886], [-4.317, 6.462, -6.881], [-4.316, 10.792, -6.877], [-0.005, 2.178, -6.878], [-0.007, 6.515, -6.88], [2.162, 6.486, -5.35], [-2.162, 2.162, -5.35], [-2.162, 6.486, -5.35], [-2.162, 10.809, -5.35], [-6.486, 6.486, -5.35], [2.162, 8.647, -3.822], [-2.162, 4.324, -3.822], [-2.162, 8.647, -3.822], [-6.486, 4.324, -3.822], [-6.486, 8.647, -3.822], [-4.324, 8.647, -2.293], [0.0, 0.0, -2.293], [0.0, 4.324, -2.293], [0.0, 8.647, -2.293], [-4.324, 4.324, -2.293], [-4.324, 10.809, -0.764], [0.0, 2.162, -0.764], [0.0, 6.486, -0.764], [0.0, 10.809, -0.764], [-4.324, 6.486, -0.764], [-2.162, 6.486, 0.764], [-2.162, 10.809, 0.764], [-6.486, 6.486, 0.764], [2.162, 6.486, 0.764], [-2.162, 2.162, 0.764], [-2.162, 8.647, 2.293], [-6.486, 4.324, 2.293], [-6.486, 8.647, 2.293], [2.162, 8.647, 2.293], [-2.162, 4.324, 2.293], [0.0, 4.324, 3.822], [0.0, 8.647, 3.822], [-4.324, 4.324, 3.822], [-4.324, 8.647, 3.822], [-8.647, 4.324, 3.822], [0.0, 6.486, 5.35], [0.0, 10.809, 5.35], [-4.324, 6.486, 5.35], [-4.324, 10.809, 5.35], [0.0, 2.162, 5.35], [-6.474, 6.48, 6.886], [2.153, 6.458, 6.876], [-2.154, 2.195, 6.876], [-2.173, 6.476, 6.888], [-2.161, 10.806, 6.862], [2.157, 8.651, 8.312], [-2.162, 8.649, 8.401], [-6.483, 4.308, 8.404], [2.072, 4.298, 8.446], [-2.077, 4.341, 8.465], [-4.371, 9.098, 9.722], [-4.284, 3.851, 9.741], [4.249, 8.628, 9.909], [0.062, 8.658, 9.912], [0.008, 4.315, 10.253], [0.104, 1.994, 11.497], [-0.021, 6.639, 11.502], [-4.341, 10.9, 11.511], [-0.006, 10.697, 11.54], [-4.256, 6.461, 12.6], [2.233, 8.628, 14.243], [0.525, 7.274, 14.282], [-7.7, 3.892, 14.306], [-0.386, 1.328, 14.28], [-0.8, 9.033, 14.312], [1.812, 5.576, 14.316], [-1.675, 3.027, 14.318], [-5.081, 11.233, 14.294], [0.903, 10.344, 14.305], [-3.791, 9.473, 14.341], [-4.705, 3.461, 14.353], [-7.271, 6.939, 14.37], [-1.234, 5.985, 14.374], [-2.403, 7.838, 14.357], [-2.086, 10.788, 14.341], [-6.098, 5.091, 14.363], [-5.635, 8.298, 14.379], [-2.87, 4.63, 14.385], [0.072, 4.3, 14.433], [2.232, 8.624, 16.364], [-3.822, 9.467, 16.398], [-4.684, 3.458, 16.406], [-7.254, 6.878, 16.418], [-1.252, 6.05, 16.42], [-3.416, 12.53, 16.412], [-0.769, 9.04, 16.416], [-5.105, 11.225, 16.362], [0.512, 7.318, 16.367], [-0.367, 1.283, 16.365], [1.823, 5.632, 16.428], [0.926, 10.346, 16.368], [-1.683, 2.968, 16.431], [-2.52, 7.762, 16.378], [-5.983, 5.163, 16.38], [-2.088, 10.786, 16.371], [-5.548, 8.195, 16.387], [-2.954, 4.732, 16.392], [0.072, 4.3, 16.409], [-4.252, 6.465, 16.516], [-0.789, 9.056, 18.522], [-1.223, 6.03, 18.526], [-1.658, 3.0, 18.526], [2.235, 8.624, 18.502], [-3.815, 9.491, 18.515], [-4.251, 6.462, 18.525], [-4.685, 3.434, 18.52], [1.804, 5.601, 18.524], [-7.278, 6.895, 18.525], [-3.388, 12.515, 18.516], [-5.55, 8.203, 18.489], [-5.992, 5.162, 18.487], [-2.09, 10.787, 18.488], [-2.514, 7.766, 18.488], [0.072, 4.302, 18.5], [-0.37, 1.272, 18.482], [-5.117, 11.228, 18.478], [-2.955, 4.725, 18.494], [0.937, 10.346, 18.481], [0.512, 7.331, 18.484], [-2.518, 7.76, 20.618], [-2.952, 4.732, 20.619], [0.938, 10.353, 20.613], [0.507, 7.329, 20.613], [-5.545, 8.194, 20.613], [-5.979, 5.164, 20.613], [-2.087, 10.785, 20.612], [0.074, 4.302, 20.616], [-0.36, 1.273, 20.607], [-5.114, 11.22, 20.605], [-7.278, 6.897, 20.623], [-3.386, 12.515, 20.608], [-3.816, 9.492, 20.614], [-4.249, 6.464, 20.608], [-1.659, 3.005, 20.613], [2.233, 8.626, 20.611], [1.803, 5.602, 20.611], [-4.684, 3.436, 20.617], [-0.792, 9.059, 20.615], [-1.224, 6.032, 20.62], [-4.246, 6.461, 22.709], [-4.681, 3.434, 22.706], [-0.79, 9.057, 22.722], [-1.222, 6.034, 22.71], [-7.275, 6.895, 22.702], [-3.385, 12.516, 22.7], [-3.813, 9.488, 22.7], [-1.656, 3.006, 22.708], [2.233, 8.626, 22.697], [1.805, 5.6, 22.703], [-0.369, 1.275, 22.735], [-5.116, 11.22, 22.728], [-5.537, 8.196, 22.739], [-5.974, 5.158, 22.742], [0.93, 10.355, 22.748], [0.503, 7.338, 22.745], [0.069, 4.314, 22.741], [-2.086, 10.78, 22.742], [-2.513, 7.763, 22.751], [-2.954, 4.736, 22.742]]}, "structure_relaxed_in_r2scan": {"lattice_angstrom": [[4.324, 8.647, 0.0], [-8.647, 4.324, 0.0], [-2.934, 4.833, 42.698]], "species": ["Ti", "N", "N", "N", "N", "N", "Ti", "N", "Ti", "N", "N", "N", "N", "Ti", "Ti", "Ti", "Ti", "Ti", "Ti", "Ti", "Ti", "Ti", "Ti", "Ti", "Ti", "N", "N", "Ti", "N", "N", "Ti", "N", "N", "N", "Ti", "N", "Ti", "Ti", "N", "Te", "Te", "Te", "Te", "Te", "Zn", "Zn", "Zn", "Zn", "Zn", "Te", "Te", "Te", "Te", "Te", "Zn", "Zn", "Zn", "Zn", "Zn", "Te", "Te", "Te", "Te", "Te", "Zn", "Zn", "Zn", "Zn", "Zn", "Te", "Te", "Te", "Te", "Te", "Zn", "Zn", "Zn", "Zn", "Zn", "Te", "Te", "Te", "Te", "Te", "Zn", "Zn", "Zn", "Zn", "Zn", "Te", "Te", "Te", "Te", "Te", "Zn", "Zn", "Zn", "Zn", "Zn", "Te", "Te", "Te", "Te", "Te", "Zn", "Zn", "Zn", "Zn", "Zn", "Te", "Te", "Te", "Te", "Te", "Zn", "Zn", "Zn", "Zn", "Zn", "Te", "Te", "Te", "Te", "Te", "N", "Ti", "N", "Ti", "N", "N", "N", "Ti", "Ti", "N", "N", "N", "N", "Ti", "Ti", "Ti", "Ti", "Ti", "Ti", "Ti", "Ti", "Ti", "Ti", "Ti", "Ti", "Ti", "N", "N", "N", "Ti", "N", "Ti", "N", "N", "N", "N", "N", "N", "Ti", "N", "N", "N", "N", "N", "N", "N", "N", "N", "N", "Ti", "Ti", "Ti", "Ti", "Ti", "Ti", "Ti", "Ti", "Ti", "Ti", "N", "N", "N", "N", "N", "N", "N", "N", "N", "N", "Ti", "Ti", "Ti", "Ti", "Ti", "Ti", "Ti", "Ti", "Ti", "Ti", "N", "N", "N", "N", "N", "N", "N", "N", "N", "N", "Ti", "Ti", "Ti", "Ti", "Ti", "Ti", "Ti", "Ti", "Ti", "Ti"], "cartesian_positions_angstrom": [[-0.023, 10.713, -18.026], [-2.185, 6.39, -17.899], [-1.757, 9.415, -17.882], [-2.609, 3.363, -17.88], [-5.645, 3.8, -17.868], [-4.347, 12.876, -17.855], [-3.522, 8.149, -17.952], [1.28, 8.98, -17.869], [-0.845, 4.632, -17.947], [-4.785, 9.864, -17.869], [-5.199, 6.832, -17.871], [0.829, 5.949, -17.871], [0.414, 2.912, -17.87], [-0.425, 7.714, -17.939], [2.542, 7.223, -17.932], [-3.939, 5.058, -17.941], [-6.914, 5.556, -17.932], [-3.017, 11.157, -17.928], [-1.35, 1.628, -17.914], [-6.516, 8.551, -17.918], [-2.185, 6.392, -15.942], [-1.87, 9.328, -15.883], [-2.5, 3.455, -15.88], [-5.725, 3.924, -15.857], [1.356, 8.859, -15.856], [-0.51, 7.707, -15.905], [-3.869, 5.075, -15.903], [-4.349, 12.872, -15.826], [-3.007, 11.162, -15.894], [-1.353, 1.609, -15.867], [-4.806, 9.892, -15.823], [-3.462, 8.14, -15.847], [2.542, 7.256, -15.839], [-0.908, 4.649, -15.841], [0.427, 2.88, -15.811], [-6.912, 5.517, -15.828], [0.779, 5.928, -15.792], [-5.147, 6.855, -15.791], [-6.505, 8.554, -15.788], [-0.027, 10.72, -14.108], [-4.391, 10.904, -13.095], [0.166, 6.5, -13.036], [0.072, 2.133, -13.044], [-4.482, 6.364, -13.028], [-2.159, 6.474, -11.797], [2.216, 6.431, -11.47], [-6.518, 6.56, -11.454], [-2.611, 10.784, -11.27], [-1.72, 2.198, -11.244], [-2.146, 8.564, -10.024], [-2.18, 4.413, -9.997], [-6.498, 4.334, -9.938], [2.167, 8.639, -9.938], [-6.474, 8.659, -9.868], [-0.012, 8.671, -8.431], [-4.323, 4.302, -8.424], [-0.024, 4.356, -8.412], [-4.284, 8.62, -8.412], [-8.648, 4.323, -8.38], [-0.001, 10.809, -6.886], [-4.318, 6.464, -6.883], [-4.315, 10.792, -6.88], [-0.006, 2.18, -6.882], [-0.006, 6.512, -6.884], [2.162, 6.486, -5.35], [-2.162, 2.162, -5.35], [-2.162, 6.486, -5.35], [-2.162, 10.809, -5.35], [-6.486, 6.486, -5.35], [2.162, 8.647, -3.822], [-2.162, 4.324, -3.822], [-2.162, 8.647, -3.822], [-6.486, 4.324, -3.822], [-6.486, 8.647, -3.822], [-4.324, 8.647, -2.293], [0.0, 0.0, -2.293], [0.0, 4.324, -2.293], [0.0, 8.647, -2.293], [-4.324, 4.324, -2.293], [-4.324, 10.809, -0.764], [0.0, 2.162, -0.764], [0.0, 6.486, -0.764], [0.0, 10.809, -0.764], [-4.324, 6.486, -0.764], [-2.162, 6.486, 0.764], [-2.162, 10.809, 0.764], [-6.486, 6.486, 0.764], [2.162, 6.486, 0.764], [-2.162, 2.162, 0.764], [-2.162, 8.647, 2.293], [-6.486, 4.324, 2.293], [-6.486, 8.647, 2.293], [2.162, 8.647, 2.293], [-2.162, 4.324, 2.293], [0.0, 4.324, 3.822], [0.0, 8.647, 3.822], [-4.324, 4.324, 3.822], [-4.324, 8.647, 3.822], [-8.647, 4.324, 3.822], [0.0, 6.486, 5.35], [0.0, 10.809, 5.35], [-4.324, 6.486, 5.35], [-4.324, 10.809, 5.35], [0.0, 2.162, 5.35], [-6.474, 6.486, 6.886], [2.152, 6.461, 6.886], [-2.152, 2.195, 6.889], [-2.174, 6.471, 6.889], [-2.161, 10.806, 6.867], [2.154, 8.652, 8.35], [-2.154, 8.644, 8.414], [-6.497, 4.314, 8.414], [2.073, 4.303, 8.472], [-2.086, 4.341, 8.496], [-4.361, 9.084, 9.725], [-4.303, 3.87, 9.749], [4.253, 8.61, 9.942], [0.053, 8.689, 9.95], [0.004, 4.318, 10.273], [0.118, 2.0, 11.512], [-0.019, 6.642, 11.52], [-4.274, 10.872, 11.536], [-0.08, 10.733, 11.573], [-4.246, 6.458, 12.593], [2.236, 8.623, 14.279], [0.539, 7.261, 14.282], [-7.7, 3.897, 14.32], [-0.383, 1.343, 14.286], [-0.79, 9.026, 14.33], [1.818, 5.577, 14.334], [-1.672, 3.024, 14.334], [-5.065, 11.242, 14.3], [0.896, 10.329, 14.314], [-3.789, 9.454, 14.367], [-4.697, 3.475, 14.381], [-7.257, 6.941, 14.385], [-1.24, 5.98, 14.398], [-2.388, 7.839, 14.343], [-2.082, 10.788, 14.313], [-6.105, 5.088, 14.353], [-5.64, 8.304, 14.372], [-2.858, 4.615, 14.373], [0.077, 4.296, 14.435], [2.246, 8.622, 16.41], [-3.812, 9.461, 16.412], [-4.688, 3.472, 16.416], [-7.244, 6.868, 16.426], [-1.252, 6.052, 16.434], [-3.414, 12.54, 16.424], [-0.761, 9.028, 16.426], [-5.093, 11.223, 16.357], [0.518, 7.316, 16.363], [-0.363, 1.288, 16.365], [1.838, 5.641, 16.44], [0.924, 10.346, 16.362], [-1.682, 2.965, 16.442], [-2.515, 7.762, 16.359], [-5.982, 5.164, 16.365], [-2.083, 10.786, 16.344], [-5.548, 8.198, 16.372], [-2.948, 4.727, 16.375], [0.078, 4.299, 16.394], [-4.244, 6.463, 16.518], [-0.785, 9.063, 18.514], [-1.216, 6.027, 18.521], [-1.65, 2.999, 18.526], [2.236, 8.625, 18.507], [-3.81, 9.496, 18.511], [-4.249, 6.464, 18.512], [-4.689, 3.428, 18.513], [1.801, 5.598, 18.524], [-7.28, 6.901, 18.528], [-3.386, 12.515, 18.516], [-5.543, 8.206, 18.478], [-5.99, 5.17, 18.476], [-2.088, 10.788, 18.488], [-2.503, 7.76, 18.479], [0.073, 4.299, 18.483], [-0.363, 1.272, 18.481], [-5.114, 11.224, 18.471], [-2.955, 4.718, 18.486], [0.944, 10.351, 18.471], [0.515, 7.328, 18.487], [-2.518, 7.76, 20.602], [-2.951, 4.733, 20.603], [0.933, 10.358, 20.596], [0.509, 7.328, 20.596], [-5.546, 8.197, 20.596], [-5.978, 5.162, 20.596], [-2.09, 10.786, 20.593], [0.07, 4.304, 20.592], [-0.362, 1.275, 20.592], [-5.111, 11.221, 20.594], [-7.273, 6.892, 20.613], [-3.385, 12.52, 20.601], [-3.809, 9.485, 20.585], [-4.251, 6.462, 20.584], [-1.659, 3.006, 20.608], [2.23, 8.63, 20.595], [1.805, 5.602, 20.604], [-4.688, 3.436, 20.587], [-0.79, 9.057, 20.596], [-1.226, 6.037, 20.591], [-4.245, 6.457, 22.673], [-4.678, 3.437, 22.674], [-0.792, 9.059, 22.684], [-1.233, 6.037, 22.677], [-7.276, 6.896, 22.682], [-3.392, 12.513, 22.672], [-3.817, 9.492, 22.667], [-1.666, 3.012, 22.679], [2.229, 8.623, 22.669], [1.808, 5.606, 22.672], [-0.376, 1.279, 22.704], [-5.118, 11.221, 22.707], [-5.535, 8.188, 22.713], [-5.98, 5.154, 22.717], [0.932, 10.354, 22.72], [0.5, 7.336, 22.706], [0.073, 4.32, 22.712], [-2.088, 10.782, 22.706], [-2.52, 7.764, 22.721], [-2.955, 4.737, 22.712]]}}], "notes_on_the_results": {"notes": ["in cell 2 the two interfaces together are rich in the semiconductor's anions, as the search could choose among a face's endings and add atoms; a real contact with fewer to draw on could have another barrier", "the search could add or remove atoms at the chemical potentials given, as if from a reservoir, and the interface energy includes what that gained; had the two crystals been their only source, with pure elements left over, the same cells would give 1.84 J/m², or less if those elements reacted in turn", "the calculated gap is 0.2 to 0.4 eV narrower than the measured one"]}, "run_times": ["structure search with the learned potential PET-MAD, 5 runs (83 to 223 atoms): 537 to 1,050 s each on 16 vCPUs (AMD EPYC).", "r²SCAN relaxation in our DFT code (83 atoms): 54 s on 16 vCPUs (AMD EPYC).", "r²SCAN single point in our DFT code (83 atoms): 122 s on 16 vCPUs (AMD EPYC).", "r²SCAN relaxation in our DFT code (223 atoms): 350 s on 60 vCPUs (AMD EPYC).", "r²SCAN single point in our DFT code (223 atoms): 420 s on 60 vCPUs (Intel Xeon)."]}